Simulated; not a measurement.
{"formula": "AgGaOS", "space_group": "P2_1/c", "property": "Seebeck coefficient against doping and temperature", "of": {"carriers": "electrons"}, "method": {"name": "Boltzmann equation at a constant relaxation time, on r²SCAN's bands with spin–orbit coupling", "program": "The DFT code and BoltzTraP2 26.3.1", "known_error": "In our only tests with gaps over 1 eV in r²SCAN, on three oxides and TiCoSb, whose gaps reach 2.2 eV, it fell short of all 14 measured coefficients, typically by a third. Our checks add no k-points between the lines that a note describes, so a value can occasionally be off by several times what they show, above all where many bands cross near an edge, as in a supercell."}, "notes": ["Each mass is that of one parabolic band with as many electrons and the same conductivity or Seebeck coefficient.", "The values without an axis are for grains of all orientations side by side. In so low a symmetry the axes are the conductivity's principal ones, which are found anew at each doping and temperature.", "While one sign of carrier conducts, the coefficient depends on how the relaxation time changes with energy, and not on its length. The second set of values has scattering in proportion to the density of states, which in doped crystals missed measurements by more, nearly always falling short, and sometimes had the wrong sign.", "Doping only moves the Fermi level in the static crystal's bands, which is crude at 10²¹ per cm³. Phonon drag and polarons are left out, and whether the crystal can be so doped or so heated isn't calculated.", "The remaining notes are on the crystal's structure and ground state.", "r²SCAN puts Cu's and Ag's filled d levels too high, so such a compound's gap is typically 0.6 to 1.1 eV too narrow, and can close."], "caution": "Some of these results are doubtful; see the notes after them.", "values": {"net_doping_per_cm3": [1e+18, 1e+19, 1e+20, 1e+21], "seebeck_coefficient_microvolt_per_K": {"300 K": [-349, -164, -46, null], "600 K": [-439, -245, -88, null], "900 K": [-491, -297, -126, null]}, "seebeck_coefficient_with_scattering_by_density_of_states_microvolt_per_K": {"300 K": [-304, null, -25, null], "600 K": [-390, -199, -52, null], "900 K": [-439, -245, -75, null]}, "seebeck_coefficient_by_axis_microvolt_per_K": {"best conducting": {"300 K": [null, null, -45, null], "600 K": [-437, -244, -84, null], "900 K": [-487, -292, -116, null]}, "second": {"300 K": [-348, -164, -45, null], "600 K": [-438, -245, -88, null], "900 K": [-491, -298, -130, null]}, "third": {"300 K": [-351, -167, -48, null], "600 K": [-442, -249, -93, null], "900 K": [-497, -305, -137, null]}}, "conductivity_over_relaxation_time_1e18_per_ohm_m_s": {"300 K": [null, 0.87, 8.0, null], "600 K": [0.085, 0.84, 7.8, null], "900 K": [0.082, 0.8, 7.4, null]}, "conductivity_over_relaxation_time_by_axis_1e18_per_ohm_m_s": {"best conducting": {"300 K": [null, 1.2, 11, null], "600 K": [0.12, 1.2, 11, null], "900 K": [0.11, 1.1, 9.9, null]}, "second": {"300 K": [0.075, 0.74, 6.6, null], "600 K": [0.071, 0.71, 6.5, null], "900 K": [0.069, 0.68, 6.2, null]}, "third": {"300 K": [0.066, 0.66, 6.3, null], "600 K": [0.065, 0.65, 6.2, null], "900 K": [0.064, 0.63, 6.1, null]}}, "undoped_seebeck_coefficient_microvolt_per_K": {"900 K": -473}, "undoped_seebeck_coefficient_with_scattering_by_density_of_states_microvolt_per_K": {"900 K": -666}, "undoped_seebeck_coefficient_by_axis_microvolt_per_K": {"best conducting": {"900 K": -689}, "second": {"900 K": -350}, "third": {"900 K": -308}}, "undoped_conductivity_over_relaxation_time_1e18_per_ohm_m_s": {"900 K": 0.0064}, "undoped_conductivity_over_relaxation_time_by_axis_1e18_per_ohm_m_s": {"best conducting": {"900 K": 0.0076}, "second": {"900 K": 0.0058}, "third": {"900 K": 0.0056}}, "undoped_carriers_of_each_sign_per_cm3": {"900 K": 6.7e+16}, "fermi_level_above_the_conduction_band_bottom_eV": {"300 K": [-0.04, 0.04, 0.23, null], "600 K": [-0.13, 0.0, 0.22, null], "900 K": [-0.25, -0.06, 0.2, null]}, "conductivity_mass_in_electron_masses": {"300 K": [null, 0.32, 0.35, null], "600 K": [0.33, 0.33, 0.36, null], "900 K": [0.35, 0.35, 0.38, null]}, "seebeck_mass_in_electron_masses": {"300 K": [0.32, 0.32, 0.33, null], "600 K": [0.33, 0.33, 0.33, null], "900 K": [0.33, 0.33, 0.34, null]}, "highest_power_factor_over_relaxation_time_1e10_W_per_m_K2_s": {"300 K": null, "600 K": 6.6, "900 K": 12}, "doping_at_that_power_factor_per_cm3": {"300 K": null, "600 K": 4e+19, "900 K": 4e+20}, "seebeck_coefficient_at_that_power_factor_microvolt_per_K": {"300 K": null, "600 K": -137, "900 K": -70}, "with_a_coefficient_of_at_least_100_microvolt_per_K": {"highest_power_factor_over_relaxation_time_1e10_W_per_m_K2_s": {"900 K": 12}, "doping_at_that_power_factor_per_cm3": {"900 K": 9e+19}, "seebeck_coefficient_at_that_power_factor_microvolt_per_K": {"900 K": -135}}, "gap_of_these_bands_eV": 1.25}, "structure": {"cell": {"a": 9.218, "b": 5.508, "c": 5.834, "beta": 98.09}, "sites": [["Ag", "4e", 0.0398, 0.2183, 0.3365], ["Ga", "4e", 0.3992, 0.0887, 0.3128], ["O", "4e", 0.4578, 0.1626, 0.6294], ["S", "4e", 0.1906, 0.5384, 0.6181]], "relaxed_in": "r²SCAN", "starting_structure": "a calculated one from the Open Quantum Materials Database"}, "ground_state": {"method": "r²SCAN", "program": "dft", "energy_above_hull_meV_per_atom": 103, "magnetic_order": "none"}, "notes_on_the_results": {"notes": ["The bands have a gap of 1.25 eV, against a gap of 1.26 eV without spin–orbit coupling.", "Within 0.3 eV of their bottom, the conduction bands have minima at Γ (one valley).", "The sums count the calculated bands' states within 1.2 eV of the band edges, with BoltzTraP2's limit on the Fermi function's argument (fd._FD_XMAX) set to 60. For the second set, our script finds the mean squared velocity at each energy in bins of 0.005 meV, on up to eight randomly shifted k-meshes.", "BoltzTraP2 interpolated the bands from 818 k-points that symmetry leaves distinct, and misses further points near the edges by about 1 meV. The crystal's lattice planes lie up to 9.1 Å apart, so each k-point near a band edge was put on a line of 12 across the zone, at right angles to those planes. As a check, the sums were repeated with lines of half as many, and with a Fourier series that is smoother from one line to the next, each time with other random shifts. That changes the given tables of Seebeck coefficients and conductivities by 4% or less, with a coefficient's size taken as at least 86 μV/K and at most 500. Any that it changes by over 5%, or doesn't give, is null, as is an axis's coefficient wherever its conductivity is. So is any mass or power factor that rests on one, or itself changes by over 10%, or whose best doping isn't settled.", "The undoped values hang on the gap, and the coefficient above all on the assumption that electrons and holes have the same relaxation time. At 900 K they hold only for a perfect crystal, since a real one's defects can outnumber so few carriers. At 300 and 600 K so few carriers cross the gap that they aren't given.", "A Seebeck coefficient is also null where the Fermi level would lie over 0.5 eV beyond the gap, which wasn't calculated.", "The highest power factor is sought among the dopings of 10¹⁷ to 10²¹ per cm³ that give the coefficient the carriers' own sign, and leave the Fermi level within 0.5 eV of the gap. At 900 K it is still rising at one of those limits. At 900 K its coefficient is under 100 μV/K in size, so the carriers' own conduction of heat would leave a poor thermoelectric.", "The remaining notes are on the crystal's structure and ground state.", "The crystal's relaxation began in space group P2_1 with 16 atoms in the primitive cell, and ended within 0.03 Å of the higher symmetry of space group P2_1/c.", "Started from a learned potential's guess instead, DFT relaxes the crystal into another form, with space group P2_1/c and 18.66 Å³ per atom, which is 7 meV per atom lower, and which the energy above the hull doesn't count."]}, "run_times": {"this_property": ["r²SCAN+SOC single point with band energies, 4 runs (16 atoms, 36 k-points): from 32 s (bands at 48 k-points) to 53 s (bands at 118 k-points) on 16 vCPUs (Intel Xeon), summing to 2.9 min.", "r²SCAN+SOC single point with band energies, 3 runs (16 atoms, 36 k-points, bands at 174 k-points): 2.1 to 2.8 min each on 16 vCPUs (Intel Xeon), summing to 7.0 min.", "BoltzTraP2, band interpolation and Boltzmann transport, 3 runs (16 atoms, 8 bands): from 24 s (818 irreducible k-points) to 31 s (530 irreducible k-points) on 4 vCPUs (Intel Xeon), summing to 80 s.", "BoltzTraP2, band interpolation and search for valleys (16 atoms, 8 bands, 302 irreducible k-points): 2 s on 4 vCPUs (AMD EPYC).", "Together these used 2.7 vCPU-hours."]}}